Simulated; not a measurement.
{"formula": "C4H5LiO2", "space_group": "C2/c", "property": "electric field gradients and quadrupole couplings", "method": {"name": "r²SCAN+rVV10", "program": "dft", "known_error": "In our tests on 74 crystals, 83 quadrupole couplings of various elements lay typically 10% from the measured ones, and within 25% four times in five, though small ones can be far off."}, "notes": ["The gradients are for atoms at rest. Vzz is the tensor's principal value of largest size. A coupling is the size of eQVzz/h, for the isotope's tabulated quadrupole moment Q (Stone, IAEA, INDC(NDS)-0833, 2021). A site's number counts its element's sites in the structure's order.", "Our tests had no ²H. Where water or a CH₃, NH₃ or NH₄ group turns, a measured coupling is an average, and can be far smaller.", "The remaining notes are on the crystal's structure and ground state.", "The gap in r²SCAN+rVV10 is typically 20 to 30% too narrow, by our tests."], "structure": {"cell": {"a": 21.005, "b": 5.039, "c": 8.522, "beta": 104.27}, "sites": [["Li", "8f", 0.2459, 0.1477, 0.1474], ["H", "8f", 0.0055, 0.2856, 0.1081], ["H", "8f", 0.0564, 0.0002, 0.1263], ["H", "8f", 0.0678, 0.2726, 0.0041], ["H", "8f", 0.1079, 0.4445, 0.7551], ["H", "8f", 0.1359, -0.0057, 0.3925], ["C", "8f", 0.0557, 0.2162, 0.1173], ["C", "8f", 0.1025, 0.3406, 0.2569], ["C", "8f", 0.1386, 0.2088, 0.3841], ["C", "8f", 0.1839, 0.3442, 0.5214], ["O", "8f", 0.1966, 0.4125, 0.0088], ["O", "8f", 0.2082, 0.2066, 0.6466]], "relaxed_in": "r²SCAN+rVV10", "starting_structure": "a measured one from the Crystallography Open Database"}, "values": {"sites": {"Li": {"Vzz_1e21_V_per_m2": 0.097, "asymmetry": 0.29, "Vzz_axis": "at 74° to its shortest bond (to O)", "isotope": "7Li", "quadrupole_coupling_size_MHz": 0.094, "highest_NQR_line_MHz": 0.048}, "H1": {"Vzz_1e21_V_per_m2": 2.74, "asymmetry": 0.03, "isotope": "2H", "quadrupole_coupling_size_MHz": 0.189, "highest_NQR_line_MHz": 0.143}, "H2": {"Vzz_1e21_V_per_m2": 2.83, "asymmetry": 0.04, "isotope": "2H", "quadrupole_coupling_size_MHz": 0.196, "highest_NQR_line_MHz": 0.148}, "H3": {"Vzz_1e21_V_per_m2": 2.78, "asymmetry": 0.03, "isotope": "2H", "quadrupole_coupling_size_MHz": 0.192, "highest_NQR_line_MHz": 0.145}, "H4": {"Vzz_1e21_V_per_m2": 2.79, "asymmetry": 0.02, "isotope": "2H", "quadrupole_coupling_size_MHz": 0.193, "highest_NQR_line_MHz": 0.146}, "H5": {"Vzz_1e21_V_per_m2": 2.81, "asymmetry": 0.07, "isotope": "2H", "quadrupole_coupling_size_MHz": 0.194, "highest_NQR_line_MHz": 0.149}, "C1": {"Vzz_1e21_V_per_m2": 0.5, "asymmetry": 0.49}, "C2": {"Vzz_1e21_V_per_m2": 3.98, "asymmetry": 0.34}, "C3": {"Vzz_1e21_V_per_m2": 2.24, "asymmetry": 0.64}, "C4": {"Vzz_1e21_V_per_m2": 4.0, "asymmetry": 0.41}, "O1": {"Vzz_1e21_V_per_m2": -12.7, "asymmetry": 0.66, "isotope": "17O", "quadrupole_coupling_size_MHz": 7.89, "highest_NQR_line_MHz": 2.21}, "O2": {"Vzz_1e21_V_per_m2": -13.1, "asymmetry": 0.6, "isotope": "17O", "quadrupole_coupling_size_MHz": 8.1, "highest_NQR_line_MHz": 2.29}}}, "ground_state": {"method": "r²SCAN+rVV10", "program": "dft", "energy_above_hull_meV_per_atom": 129, "magnetic_order": "none"}, "notes_on_the_results": {"notes": ["The remaining notes are on the crystal's structure and ground state.", "Its volume ends 8% smaller than in the measured structure from which it began. The calculation leaves out thermal and zero-point expansion."]}, "run_times": {"this_property": ["r²SCAN+rVV10 single point with electric field gradients (48 atoms, 96 k-points): 17 s on 16 vCPUs (AMD EPYC)."]}}